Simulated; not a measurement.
{"formula": "Hf3Co", "space_group": "Cmcm", "property": "magnetic ground state among collinear orders", "method": {"name": "r²SCAN", "program": "dft", "known_error": "On metals of V to Ni other than oxides and halides in our tests, it told rightly whether a magnet has a net moment or is an antiferromagnet in 82 of 96, made strong magnets' net moments 14% too large on average, and gave moments to 13 of 22 that have no magnetic order. Its competing phases and elements may have used any of our builds. Put on one zero, their energies agreed within 0.13 meV per atom in nine of ten, but about one magnetic run in fifty ended in another state."}, "notes": ["The moments are spins alone, and a site's is that within a sphere whose radius is about 0.4 of its atom's shortest bond.", "The values with spin–orbit coupling rest on a further run, with no atom moved and the spins started along c. All the others leave it out.", "r²SCAN puts the magnetic metals Cr, Fe and Co too low in energy beside many of their compounds, so one that has been made can seem unstable, most of all where that element is among its competing phases.", "Plain r²SCAN's moments in the antiferromagnetic metals that we tested were about right where the measured ones are large, but 1 to 2 μB too high where those are about 2 μB or less. Plain r²SCAN also gives moments, small or large, to many metals that have no magnetic order."], "caution": "Some of these results are doubtful; see the notes after them.", "structure": {"cell": {"a": 3.185, "b": 10.806, "c": 8.915}, "sites": [["Hf", "4c", 0, 0.0763, 0.25], ["Hf", "8f", 0, 0.3659, 0.0572], ["Co", "4c", 0, 0.7679, 0.25]], "relaxed_in": "r²SCAN", "starting_structure": "a calculated one, made by putting other elements into a structure from the Materials Project or the Crystallography Open Database and relaxing it with the learned potential PET-OMat"}, "values": {"magnetic_order": "antiferromagnetic", "kind_of_order_is_decided_in_this_method": true, "net_moment_μB_per_formula_unit": 0.0, "site_moments_μB": {"Co": [0.87, -0.87]}, "with_spin_orbit": {"sizes_of_spin_moments_μB": {"Co": 0.86}}, "without_it_on_the_same_k_points": {"sizes_of_spin_moments_μB": {"Co": 0.87}}, "list_of_orders": [{"order": "the ground state's order (spins opposed in none of the Co–Co pairs at 4.74 Å and all at 5.65 Å)", "energy_meV_per_magnetic_atom": -18.9}, {"order": "parallel spins", "energy_meV_per_magnetic_atom": 0}, {"order": "spins opposed in half of the Co–Co pairs at 4.74 Å and all at 5.65 Å", "energy_meV_per_magnetic_atom": 11.6}, {"order": "spins opposed in half of the Co–Co pairs at 4.74 Å and none at 5.65 Å (0.7 μB on Co)", "energy_meV_per_magnetic_atom": 25}]}, "ground_state": {"method": "r²SCAN", "program": "dft", "energy_above_hull_meV_per_atom": 49}, "notes_on_the_results": {"notes": ["By their coarse meshes of k-points, the list's energies can be several meV off.", "Spins are parallel out to 4.75 Å, and opposed in all of the Co–Co pairs at 5.63 Å and in none at 6.37 Å. The spins form alternating (010) layers, 5.4 Å apart.", "This is the lowest state found from 12 collinear starts. The list's distances and energies, per Co, are from rougher runs with fewer k-points, on the structure relaxed from parallel spins. With the two compared states relaxed and with the full k-points, this state lies 19.0 meV per Co below parallel spins. The list leaves out further states, from +28 up."]}}